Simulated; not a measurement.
{"formula": "LaPt", "space_group": "Cmcm", "property": "formation and cohesive energy", "units": {"formation energy": "eV per atom", "cohesive energy": "eV per atom"}, "notes": ["These energies are for 0 K, without zero-point motion, and without spin–orbit coupling unless their method names it.", "The starting structure is a calculated one from the Materials Project, with 4 atoms in the primitive cell.", "A method without structure_from relaxed the crystal itself. Its time sums all of its runs on this crystal, with any search of magnetic orders. A method with structure_from starts from that ground state, whose runs its time leaves out, and so does one with relaxed_again_from, which then relaxes the crystal by its own method. Runs on elements and free atoms, which many crystals share, are mostly left out too. Machines differ, so like runs' times can differ severalfold. K-points are counted before symmetry."], "calculated": {"learned potentials": [{"method": "MACE-MPA-0 (a learned potential that was trained on PBE), at its own relaxed structure and not DFT's", "program": "UPET 0.3.1; MACE 0.3.16; ASE 3.30", "values": {"formation energy": -1.204}, "vCPU_hours": 0.39, "longest_run": "The learned potentials MACE-MPA-0, PET-MAD, PET-OMat and PET-OMATPES, relaxation in each (4 atoms): 41 s on 4 vCPUs (AMD EPYC)", "time_is_shared_with": ["PET-MAD", "PET-OMATPES", "PET-OMat"]}, {"method": "PET-MAD (a learned potential that was trained on r²SCAN), at its own relaxed structure and not DFT's", "program": "UPET 0.3.1; MACE 0.3.16; ASE 3.30", "values": {"formation energy": -1.276}, "vCPU_hours": 0.39, "longest_run": "The learned potentials MACE-MPA-0, PET-MAD, PET-OMat and PET-OMATPES, relaxation in each (4 atoms): 41 s on 4 vCPUs (AMD EPYC)", "time_is_shared_with": ["PET-OMATPES", "PET-OMat", "MACE-MPA-0"]}, {"method": "PET-OMat (a learned potential that was trained on PBE), at its own relaxed structure and not DFT's", "program": "UPET 0.3.1; MACE 0.3.16; ASE 3.30", "values": {"formation energy": -1.18}, "vCPU_hours": 0.39, "longest_run": "The learned potentials MACE-MPA-0, PET-MAD, PET-OMat and PET-OMATPES, relaxation in each (4 atoms): 41 s on 4 vCPUs (AMD EPYC)", "time_is_shared_with": ["PET-MAD", "PET-OMATPES", "MACE-MPA-0"]}, {"method": "PET-OMATPES (a learned potential that was trained on r²SCAN), at its own relaxed structure and not DFT's", "program": "UPET 0.3.1; MACE 0.3.16; ASE 3.30", "values": {"formation energy": -1.299}, "vCPU_hours": 0.39, "longest_run": "The learned potentials MACE-MPA-0, PET-MAD, PET-OMat and PET-OMATPES, relaxation in each (4 atoms): 41 s on 4 vCPUs (AMD EPYC)", "time_is_shared_with": ["PET-MAD", "PET-OMat", "MACE-MPA-0"]}], "the local density approximation": [{"method": "LDA", "program": "our DFT code", "notes": ["Its PAW files were made for PBE, and in tests two programs' LDA formation energies typically differed by 0.01 eV per atom, and by 0.02 in oxides."], "values": {"formation energy": -1.115}, "vCPU_hours": 0.14, "longest_run": "Our DFT code, LDA single point (8 atoms, 192 k-points, spin-polarised, light settings): 13 s on 4 vCPUs (AMD EPYC)"}], "GGAs": [{"method": "AM05", "program": "VASP 6.6.1", "values": {"formation energy": -1.077}}, {"method": "BLYP", "program": "our DFT code", "values": {"formation energy": -1.395}, "vCPU_hours": 0.22, "longest_run": "Our DFT code, BLYP relaxation (4 atoms, 420 k-points, 11 steps): 15 s on 4 vCPUs (AMD EPYC)"}, {"method": "PBE", "program": "VASP 6.6.1", "values": {"formation energy": -1.173}}, {"method": "PBE", "program": "our DFT code", "values": {"formation energy": -1.166}, "vCPU_hours": 0.14, "longest_run": "Our DFT code, PBE single point (8 atoms, 192 k-points, spin-polarised, light settings): 12 s on 4 vCPUs (AMD EPYC)"}, {"method": "PBEsol", "program": "our DFT code", "values": {"formation energy": -1.102}, "vCPU_hours": 0.28, "longest_run": "Our DFT code, PBEsol relaxation (4 atoms, 2,160 k-points, 5 steps): 39 s on 16 vCPUs (Intel Xeon)"}, {"method": "PBEsol", "program": "VASP 6.6.1", "values": {"formation energy": -1.112}}, {"method": "revPBE", "program": "our DFT code", "values": {"formation energy": -1.176}, "vCPU_hours": 0.16, "longest_run": "Our DFT code, revPBE single point (8 atoms, 192 k-points, spin-polarised, light settings): 17 s on 4 vCPUs (AMD EPYC)"}, {"method": "RPBE", "program": "our DFT code", "values": {"formation energy": -1.179}, "vCPU_hours": 0.16, "longest_run": "Our DFT code, RPBE single point (8 atoms, 192 k-points, spin-polarised, light settings): 13 s on 4 vCPUs (AMD EPYC)"}], "GGAs with dispersion forces": [{"method": "BEEF-vdW", "program": "VASP 6.6.1", "values": {"formation energy": -1.196}, "notes_on_the_results": {"notes": ["Its formation energy is from double hcp La (space group P6_3/mmc) and fcc Pt (space group Fm-3m, ferromagnetic in BEEF-vdW, unlike the real metal)."]}}, {"method": "optB86b-vdW", "program": "VASP 6.6.1", "values": {"formation energy": -1.185}}, {"method": "optB88-vdW", "program": "VASP 6.6.1", "values": {"formation energy": -1.276}}, {"method": "PBE+D3", "program": "our DFT code", "values": {"formation energy": -1.105}, "vCPU_hours": 0.16, "longest_run": "Our DFT code, PBE+D3 single point (8 atoms, 192 k-points, spin-polarised, light settings): 15 s on 4 vCPUs (AMD EPYC)"}, {"method": "rev-vdW-DF2", "program": "VASP 6.6.1", "values": {"formation energy": -1.195}}, {"method": "revPBE+D3", "program": "our DFT code", "values": {"formation energy": -1.045}, "vCPU_hours": 0.15, "longest_run": "Our DFT code, revPBE+D3 single point (8 atoms, 192 k-points, spin-polarised, light settings): 16 s on 4 vCPUs (AMD EPYC)"}, {"method": "rVV10", "program": "VASP 6.6.1", "values": {"formation energy": -1.21}}, {"method": "vdW-DF-cx", "program": "VASP 6.6.1", "values": {"formation energy": -1.145}}, {"method": "vdW-DF2", "program": "VASP 6.6.1", "values": {"formation energy": -1.434}}, {"method": "vdW-DF3-opt2", "program": "VASP 6.6.1", "values": {"formation energy": -1.192}}, {"method": "BEEF-vdW, with its ensemble's spread", "program": "VASP 6.6.1", "relaxed_again_from": "r²SCAN", "uncertainty_of_the_calculation": {"formation energy": 0.19}, "values": {"formation energy": -1.196}}], "meta-GGAs": [{"method": "LAK", "program": "VASP 6.6.1", "values": {"formation energy": -1.291}, "notes_on_the_results": {"notes": ["Its formation energy is from double hcp La (space group P6_3/mmc, antiferromagnetic in LAK, unlike the real metal) and fcc Pt (space group Fm-3m, ferromagnetic in LAK, unlike the real metal)."]}}, {"method": "MS2", "program": "VASP 6.6.1", "values": {"formation energy": -1.082}}, {"method": "revTPSS", "program": "VASP 6.6.1", "notes": ["In our tests this functional took one or more elements, which it isn't run on, to energies that seem too low by over 0.1 eV per atom. A compound could do the same."], "values": {"formation energy": -1.021}}, {"method": "r²SCAN", "program": "our DFT code", "values": {"formation energy": -1.274, "cohesive energy": 6.08}, "vCPU_hours": 0.25, "longest_run": "Our DFT code, r²SCAN single point (8 atoms, 160 k-points, spin-polarised, light settings): 19 s on 4 vCPUs (AMD EPYC)"}, {"method": "r²SCAN", "program": "VASP 6.6.1", "values": {"formation energy": -1.281, "cohesive energy": 6.08}}, {"method": "r²SCAN", "program": "ABINIT 10.8.3", "values": {"formation energy": -1.275}}, {"method": "r²SCAN+D3", "program": "our DFT code", "values": {"formation energy": -1.247}, "vCPU_hours": 0.27, "longest_run": "Our DFT code, r²SCAN+D3 relaxation (4 atoms, 2,112 k-points, 6 steps): 14 s on 16 vCPUs (AMD EPYC)"}, {"method": "r²SCAN+D4", "program": "our DFT code", "values": {"formation energy": -1.255}, "vCPU_hours": 0.32, "longest_run": "Our DFT code, r²SCAN+D4 single point (8 atoms, 192 k-points, spin-polarised, light settings): 24 s on 16 vCPUs (Intel Xeon)"}, {"method": "r²SCAN+rVV10", "program": "our DFT code", "values": {"formation energy": -1.237, "cohesive energy": 6.41}, "vCPU_hours": 0.55, "longest_run": "Our DFT code, r²SCAN+rVV10 relaxation (4 atoms, 2,112 k-points, 6 steps): 50 s on 16 vCPUs (Intel Xeon)"}, {"method": "SCAN", "program": "VASP 6.6.1", "values": {"formation energy": -1.391}, "notes_on_the_results": {"notes": ["Its formation energy is from double hcp La (space group P6_3/mmc) and fcc Pt (space group Fm-3m, ferromagnetic in SCAN, unlike the real metal)."]}}, {"method": "r²SCAN+rVV10, corrected for spin–orbit coupling", "program": "our DFT code", "structure_from": "r²SCAN+rVV10", "spin_orbit_shift_from": {"formation energy": "r²SCAN+rVV10+SOC in our DFT code", "cohesive energy": "r²SCAN+rVV10+SOC in our DFT code"}, "values": {"formation energy": -1.199, "cohesive energy": 6.07}, "vCPU_hours": 0.098, "longest_run": "Our DFT code, r²SCAN+rVV10+SOC single point with density of states (4 atoms, 1,755 k-points): 22 s on 16 vCPUs (AMD EPYC)"}, {"method": "r²SCAN, corrected for spin–orbit coupling", "program": "our DFT code", "structure_from": "r²SCAN", "spin_orbit_shift_from": {"formation energy": "r²SCAN+SOC in our DFT code", "cohesive energy": "r²SCAN+SOC in our DFT code"}, "values": {"formation energy": -1.235, "cohesive energy": 5.74}, "vCPU_hours": 0.058, "longest_run": "Our DFT code, r²SCAN+SOC single point with density of states (4 atoms, 1,755 k-points): 13 s on 16 vCPUs (AMD EPYC)"}], "hybrid functionals": [{"method": "B3LYP", "program": "our DFT code", "values": {"formation energy": -1.482}, "vCPU_hours": 5.4, "longest_run": "Our DFT code, B3LYP single point (4 atoms, 300 k-points, spin-polarised): 7.0 min on 16 vCPUs (Intel Xeon)", "notes_on_the_results": {"notes": ["Its formation energy is from double hcp La (space group P6_3/mmc) and fcc Pt (space group Fm-3m, ferromagnetic in the lowest state that our search found in B3LYP, unlike the real metal)."]}}, {"method": "HSE06", "program": "our DFT code", "values": {"formation energy": -1.267}, "vCPU_hours": 4.8, "longest_run": "Our DFT code, HSE06 relaxation (4 atoms, 300 k-points, 6 steps): 7.4 min on 16 vCPUs (AMD EPYC)", "notes_on_the_results": {"notes": ["Its formation energy is from double hcp La (space group P6_3/mmc) and fcc Pt (space group Fm-3m, ferromagnetic in the lowest state that our search found in HSE06, unlike the real metal; the moments lower it by about 40 meV per atom)."]}}, {"method": "HSE06", "program": "VASP 6.6.1", "values": {"formation energy": -1.281}, "notes_on_the_results": {"notes": ["Its formation energy is from double hcp La (space group P6_3/mmc) and fcc Pt (space group Fm-3m, ferromagnetic in the lowest state that our search found in HSE06, unlike the real metal; the moments lower it by about 40 meV per atom)."]}}, {"method": "HSE06+D3", "program": "our DFT code", "values": {"formation energy": -1.224}, "vCPU_hours": 4.4, "longest_run": "Our DFT code, HSE06+D3 relaxation (4 atoms, 300 k-points, 7 steps): 6.4 min on 16 vCPUs (AMD EPYC)", "notes_on_the_results": {"notes": ["Its formation energy is from double hcp La (space group P6_3/mmc) and fcc Pt (space group Fm-3m, ferromagnetic in the lowest state that our search found in HSE06+D3, unlike the real metal; the moments lower it by about 40 meV per atom)."]}}, {"method": "HSEsol", "program": "our DFT code", "values": {"formation energy": -1.239}, "vCPU_hours": 3.8, "longest_run": "Our DFT code, HSEsol relaxation (4 atoms, 300 k-points, 6 steps): 7.7 min on 16 vCPUs (Intel Xeon)", "notes_on_the_results": {"notes": ["Its formation energy is from double hcp La (space group P6_3/mmc) and fcc Pt (space group Fm-3m, ferromagnetic in the lowest state that our search found in HSEsol, unlike the real metal)."]}}, {"method": "PBE0", "program": "our DFT code", "values": {"formation energy": -1.287}, "vCPU_hours": 16, "longest_run": "Our DFT code, PBE0 single point, with its SCF unconverged (4 atoms, 300 k-points, spin-polarised): 29 min on 16 vCPUs (AMD EPYC)", "notes_on_the_results": {"notes": ["Its formation energy is from double hcp La (space group P6_3/mmc) and fcc Pt (space group Fm-3m, ferromagnetic in the lowest state that our search found in PBE0, unlike the real metal)."]}}, {"method": "r²SCANh", "program": "our DFT code", "values": {"formation energy": -1.32}, "vCPU_hours": 5.0, "longest_run": "Our DFT code, r²SCANh single point (4 atoms, 300 k-points, spin-polarised): 6.5 min on 16 vCPUs (Intel Xeon)", "notes_on_the_results": {"notes": ["Its formation energy is from double hcp La (space group P6_3/mmc) and fcc Pt (space group Fm-3m, ferromagnetic in the lowest state that our search found in r²SCANh, unlike the real metal)."]}}, {"method": "HSE06, corrected for spin–orbit coupling", "program": "our DFT code", "structure_from": "HSE06", "spin_orbit_shift_from": {"formation energy": "r²SCAN+SOC in our DFT code"}, "values": {"formation energy": -1.23}, "vCPU_hours": 0.11, "longest_run": "Our DFT code, r²SCAN+SOC single point with density of states (4 atoms, 1,755 k-points): 25 s on 16 vCPUs (AMD EPYC)", "notes_on_the_results": {"notes": ["Its formation energy is from double hcp La (space group P6_3/mmc) and fcc Pt (space group Fm-3m, ferromagnetic in the lowest state that our search found in HSE06, unlike the real metal; the moments lower it by about 40 meV per atom)."]}}], "the RPA": [{"method": "RPA", "program": "VASP 6.6.1", "structure_from": "r²SCAN", "uncertainty_of_the_calculation": {"formation energy": 0.03}, "notes": ["The RPA's orbitals, r²SCAN's and not PBEsol's, were chosen here partly because they matched measured energies and volumes slightly better, in tests that may have included this crystal."], "values": {"formation energy": -1.12}}]}, "without_a_value": [{"methods": ["r²SCAN-L in VASP"], "why": "Our set-up doesn't run it."}, {"methods": ["OFR2 in VASP"], "why": "Our set-up doesn't run it."}, {"methods": ["AFQMC on cohesion, on r²SCAN in our DFT code"], "why": "Our set-up doesn't run it: AFQMC isn't set up for La, for want of an atomic dataset with which its Hartree–Fock and RPA parts are known to be sound."}, {"methods": ["diffusion Monte Carlo on cohesion, on r²SCAN in our DFT code"], "why": "Our set-up doesn't run it: As it's set up here, diffusion Monte Carlo takes only an insulator without moments, and this crystal isn't one."}]}